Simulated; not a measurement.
{"formula": "Zr4CoPt", "space_group": "I422", "property": "relaxed structure and formation energy", "method": {"name": "r²SCAN", "program": "dft", "known_error": "On magnetic metals in our tests, it missed measured formation enthalpies by 0.08 eV per atom and volumes by 2% on average. Its competing phases and elements may have used any of our builds. Put on one zero, their energies agreed within 0.13 meV per atom in nine of ten, but about one magnetic run in fifty ended in another state."}, "notes": ["A learned potential took the relaxation's first steps, and DFT finished it. No distortion of lower symmetry was looked for, except any that an order of spins or orbitals brings, so the crystal may be unstable against one.", "The values with spin–orbit coupling rest on a further run, with no atom moved and the spins started along c. All the others leave it out.", "The hull is built from a list of measured and predicted phases of these elements, in the same method. Most of those were relaxed by a learned potential and then loosely by DFT, which in a few left the potential's cell as it was.", "In our tests the cohesive energies of 22 transition metals missed by 0.4 eV per atom on average, and a compound carries its elements' errors in proportion.", "The states at the Fermi level are averaged over about 0.1 eV.", "The formation energy is relative to ω-Zr (lower in r²SCAN than its usual form), ferromagnetic fcc Co (lower in r²SCAN than its usual form) and fcc Pt.", "r²SCAN puts the magnetic metals Cr, Fe and Co too low in energy beside many of their compounds, so one that has been made can seem unstable, most of all where that element is among its competing phases. In our tests, the formation energies of CoSb, Co₂P, Zr₂Co, HfCo₂, FeGe, FeSi and Cr₃Si lay about 0.1 to 0.2 eV per atom above measured ones, but those of Pt's alloys with Cr or Fe (CrPt₃, FePt, FePt₃ and Fe₃Pt) lay about as far below.", "r²SCAN can give a metal moments that are too large, or that the real one lacks, and can choose the wrong order."], "structure": {"cell": {"a": 6.53, "c": 5.469}, "sites": [["Zr", "8j", 0.1647, 0.6647, 0.25], ["Co", "2a", 0, 0, 0], ["Pt", "2b", 0, 0, 0.5]], "relaxed_in": "r²SCAN", "before_relaxation": {"source": "a calculated one, made by putting other elements into a structure from the Materials Project or the Crystallography Open Database and relaxing it with the learned potential PET-OMat", "space_group": "I422", "cell": {"a": 6.572, "c": 5.411}, "sites": [["Zr", "8j", 0.1643, 0.6643, 0.25], ["Co", "2a", 0, 0, 0], ["Pt", "2b", 0, 0, 0.5]]}}, "values": {"formation_energy_eV_per_atom": -0.483, "energy_above_hull_meV_per_atom": 42, "cohesive_energy_eV_per_atom": 6.01, "band_gap_eV": 0.0, "states_at_fermi_level_per_eV_per_atom": 1.1, "unenhanced_sommerfeld_coefficient_mJ_per_K2_per_mol_of_atoms": 2.6, "density_g_per_cm3": 8.81, "volume_Å3_per_atom": 19.44, "magnetic_order": "antiferromagnetic", "kind_of_order_is_decided_in_this_method": true, "net_moment_μB_per_formula_unit": 0.0, "formation_energy_with_spin_orbit_eV_per_atom": -0.488, "band_gap_with_spin_orbit_eV": 0.0, "states_at_fermi_level_with_spin_orbit_per_eV_per_atom": 1.1, "dimensions_of_bonding": 3, "is_polar": false, "nearest_neighbours_Å": {"Co–Pt": 2.73, "Zr–Co": 2.8}, "neighbours": {"Zr": "2 Co at 2.80 Å, 2 Pt at 2.80 Å and 11 Zr at 3.04 to 3.48 Å", "Co": "2 Pt at 2.73 Å and 8 Zr at 2.80 Å", "Pt": "2 Co at 2.73 Å and 8 Zr at 2.80 Å"}, "lowest_mixture_of_other_formulas": [{"formula": "Zr3Pt", "space_group": "I-42m", "share_of_atoms": 0.667, "formation_energy_eV_per_atom": -0.63, "structure_is_from": "our own calculations"}, {"formula": "ZrCo", "space_group": "Pm-3m", "share_of_atoms": 0.333, "formation_energy_eV_per_atom": -0.318, "structure_is_from": "the Materials Project"}], "energy_above_that_mixture_meV_per_atom": 42}, "notes_on_the_results": {"notes": ["Another structure of this formula, one from Alexandria in space group P4/mcc, lies 10 meV per atom below the crystal. That structure has a formation energy of −0.493 eV per atom and 19.3 Å³ per atom, and is listed with 12 atoms in its primitive cell. On its own mesh of k-points, that structure's gap is zero in r²SCAN."]}, "run_times": {"relaxation_and_ground_state": ["The learned potential PET-OMat, first guess at the structure, which DFT may not use (6 atoms): 9 s on 4 vCPUs (AMD EPYC).", "r²SCAN single point, 7 runs: from 9 s (6 atoms, 256 k-points, light settings) to 44 s (12 atoms, 128 k-points, spin-polarised, light settings) on 4 vCPUs (AMD EPYC), summing to 3.2 min.", "r²SCAN single point, 4 runs (spin-polarised): from 19 s (12 atoms, 128 k-points, light settings) to 25 s (24 atoms, 64 k-points, light settings) on 16 vCPUs (AMD EPYC), summing to 89 s.", "r²SCAN relaxation, 2 runs (spin-polarised, 4 steps): 12 s (6 atoms, 7×7×7 k-mesh) and 26 s (12 atoms, 160 k-points) on 16 vCPUs (AMD EPYC).", "r²SCAN single point with band energies (12 atoms, 384 k-points, bands at 100 k-points, spin-polarised): 47 s on 16 vCPUs (AMD EPYC).", "r²SCAN single point with density of states (12 atoms, 108 k-points, 864-point k-mesh for the density of states, spin-polarised): 28 s on 16 vCPUs (AMD EPYC).", "r²SCAN+SOC single point with density of states (12 atoms, 108 k-points, 864-point k-mesh for the density of states): 64 s on 16 vCPUs (AMD EPYC).", "Together these used 84 vCPU-minutes."]}}